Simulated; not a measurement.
{"formula": "Zr3SiN", "space_group": "Cmcm", "property": "electric field gradients and quadrupole couplings", "method": {"name": "r²SCAN", "program": "dft", "known_error": "In our tests on 74 crystals, 83 quadrupole couplings of various elements lay typically 10% from the measured ones, and within 25% four times in five, though small ones can be far off."}, "notes": ["The gradients are for atoms at rest. Vzz is the tensor's principal value of largest size. A coupling is the size of eQVzz/h, for the isotope's tabulated quadrupole moment Q (Stone, IAEA, INDC(NDS)-0833, 2021). A site's number counts its element's sites in the structure's order."], "caution": "Some of these results are doubtful; see the notes after them.", "structure": {"cell": {"a": 3.473, "b": 11.118, "c": 8.604}, "sites": [["Zr", "4c", 0, 0.0594, 0.25], ["Zr", "8f", 0, 0.3689, 0.0528], ["Si", "4c", 0, 0.7465, 0.25], ["N", "4a", 0, 0, 0]], "relaxed_in": "r²SCAN", "starting_structure": "a calculated one, made by putting other elements into a structure from the Materials Project or the Crystallography Open Database and relaxing it with the learned potential PET-OMat"}, "values": {"sites": {"Zr1": {"Vzz_1e21_V_per_m2": 11.0, "asymmetry": 0.32, "isotope": "91Zr", "quadrupole_coupling_size_MHz": 47.0, "highest_NQR_line_MHz": 13.8}, "Zr2": {"Vzz_1e21_V_per_m2": 1.94, "asymmetry": 0.21, "isotope": "91Zr", "quadrupole_coupling_size_MHz": 8.26, "highest_NQR_line_MHz": 2.46}, "Si": {"Vzz_1e21_V_per_m2": -0.9, "asymmetry": 0.04}, "N": {"Vzz_1e21_V_per_m2": -1.25, "asymmetry": 0.89, "Vzz_axis": "towards a neighbouring Zr", "isotope": "14N", "quadrupole_coupling_size_MHz": 0.619, "highest_NQR_line_MHz": 0.603}}}, "ground_state": {"method": "r²SCAN", "program": "dft", "energy_above_hull_meV_per_atom": 0, "magnetic_order": "none"}, "notes_on_the_results": {"notes": ["By Löwdin's projections, N's p orbital along the axis of Vzz holds 1.42 electrons, and the two across it 1.38 each on average. These counts move charge from anions to cations, so they compare only between sites with like neighbours, and to about 0.03 electron. In our tests an imbalance of under 0.2 electron followed the gradient poorly.", "At Zr1, Zr2 and Si, a coarser mesh of k-points may change the gradient by up to a quarter, or by 0.04 × 10²¹ V/m² where it is small.", "Where the asymmetry is near 1, Vzz's sign and axis say little."]}, "run_times": {"this_property": ["r²SCAN single point with electric field gradients, 2 runs (10 atoms): 7 s (1,080 k-points) and 15 s (2,430 k-points) on 16 vCPUs (AMD EPYC).", "r²SCAN single point (10 atoms, 576 k-points): 22 s on 4 vCPUs (AMD EPYC).", "Together these used 7.3 vCPU-minutes."]}}